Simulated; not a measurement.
{"formula": "MgHfV2O6", "space_group": "P1", "property": "band gap and magnetic moments under pressure", "method": {"name": "r²SCAN+U (U = 1 eV on V), from cells of slightly less and more volume with the shape and atoms relaxed, at 0 K", "program": "dft", "known_error": "In our tests of r²SCAN on nine mostly stiff crystals without moments, the gap's dE/d ln V was on average 1.0 eV from the measured one and its dE/dP 7 meV per GPa, though a soft crystal's error per GPa can be many times that, and those tests say nothing of a magnet's slopes."}, "notes": ["The slopes leave out spin–orbit coupling, which can change them.", "The remaining notes are on the crystal's structure and ground state.", "In our tests on oxides, the gap in r²SCAN with a U missed measured ones by 0.5 eV on average, and was about as often too wide as too narrow.", "r²SCAN+U can choose the wrong magnetic order, or give one to a crystal that really has none.", "With a U, an order of the d orbitals can distort a crystal far more than it really does."], "caution": "The crystal's structure or ground state is in some doubt; see the notes after the results.", "values": {"gap_slope_with_pressure_meV_per_GPa": -6.1, "gap_slope_with_log_volume_eV": 1.17, "least_direct_gap_slope_with_log_volume_eV": 1.44, "log_moment_slope_with_log_volume": 0.23, "hydrostatic_bulk_modulus_GPa": 190}, "structure": {"cell": {"a": 5.138, "b": 5.165, "c": 5.505, "alpha": 91.07, "beta": 117.34, "gamma": 119.18}, "sites": [["Mg", "1a", 0, 0, 0], ["Hf", "1a", 0.0029, 0.501, 0.502], ["V", "1a", 0.584, 0.7991, 0.3756], ["V", "1a", 0.588, 0.2972, 0.8835], ["O", "1a", 0.0797, 0.4077, 0.1697], ["O", "1a", 0.1021, 0.1965, 0.6793], ["O", "1a", 0.4861, 0.9104, 0.6745], ["O", "1a", 0.4913, 0.0842, 0.185], ["O", "1a", 0.7654, 0.5913, 0.6681], ["O", "1a", 0.7646, 0.6843, 0.176]], "relaxed_in": "r²SCAN+U (U = 1 eV on V)", "starting_structure": "a calculated one from the Alexandria database"}, "ground_state": {"method": "r²SCAN+U", "program": "dft", "energy_above_hull_meV_per_atom": 71, "band_gap_eV": 1.44, "band_gap_with_spin_orbit_eV": 1.43, "magnetic_order": "antiferromagnetic"}, "notes_on_the_results": {"notes": ["With 2% less and more volume (steps of 0.02 in ln V), and the shape and atoms relaxed, in the same magnetic order, the pressure changes by +3.95 and −3.64 GPa, which is a bulk modulus of 190 GPa. Each 1% of volume changes a by 0.29%, b by 0.26% and c by 0.41%, and the angles too.", "The r²SCAN+U gap changes by −25 meV when squeezed and by +22 meV when stretched, so dE/d ln V is 1.17 eV and dE/dP is −6.1 meV per GPa.", "The least direct gap changes by −30 meV when squeezed and by +28 meV when stretched, so its dE/d ln V is 1.44 eV and its dE/dP is −7.6 meV per GPa.", "The integral of the spin density's size, which is 0.41 μB per atom, changes by −0.46% when squeezed and by +0.46% when stretched, so d ln m/d ln V is 0.23.", "The remaining notes are on the crystal's structure and ground state.", "The crystal's relaxation began in space group R3 with 10 atoms in the primitive cell, and didn't keep that symmetry.", "Against the structure on which the magnetic orders were first compared, the lowest one's relaxation strains the crystal by up to 1.3% and shifts atoms by up to 0.05 Å."]}, "run_times": {"this_property": ["r²SCAN+U relaxation in a fixed cell, 9 runs (20 atoms, 196 k-points, spin-polarised): from 1.7 min (2 steps) to 5.2 min (6 steps) on 16 vCPUs (AMD EPYC), summing to 32 min.", "r²SCAN+U single point with band energies, 3 runs (20 atoms, 196 k-points, bands at 91 k-points, spin-polarised): 37 to 77 s each on 16 vCPUs (AMD EPYC), summing to 2.8 min.", "Together these used 9.3 vCPU-hours."]}}